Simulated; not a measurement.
{"formula": "LaNbO4", "space_group": "I4_1/a", "property": "point defect", "of": {"defect": "Eu on La's site"}, "method": {"name": "r²SCAN supercell at one k-point, searched from several starting structures in PBEsol, corrected for its size, and set against HSE06's band edges", "program": "VASP 6.6.1, with our DFT code for the band edges and the permittivity, and pydefect 0.10.1 for the correction", "known_error": "Levels of a 4f shell weren't checked against measurement, but in r²SCAN Eu's lay 1.1 and 2.9 eV nearer the valence band, in two crystals, than an empirical model of spectra puts them; formation energies were 0.5 eV off for Schottky and Frenkel pairs, nearly all in halides, and a like calculation of neutral oxygen vacancies was 0.8 eV off."}, "notes": ["Charges from +2 to −2 were calculated, in a supercell of 60 atoms whose images lie 10.3 Å apart. There, at one mean-value k-point, away from Γ, VASP relaxed 15 defect structures with PBEsol, and then, with r²SCAN, the best at each charge that the defect held. A relaxation stops, often at its first step in the second functional, once it is predicted to gain under 4 meV more in the first or 8 meV in the second, and that gain is counted. One that runs out of steps may have up to 50 meV left. The size correction (after Kumagai and Oba) uses a static permittivity of 13.6 to 18.4 by axis.", "Where Eu has a partly filled d or f shell, its levels are less sure, since r²SCAN misplaces such a shell. Spin–orbit coupling is left out, though it is strong in the f shell of Eu.", "The remaining notes are on the crystal's structure and ground state.", "In a wide-gap oxide of Ti, V, Nb, Ta, Mo or W, the gap in r²SCAN is typically 0 to 15% below the measured edge of absorption, by our tests."], "caution": "Some of these results are doubtful; see the notes after them.", "structure": {"origin_choice": 2, "cell": {"a": 5.406, "c": 11.625}, "sites": [["La", "4a", 0, 0.25, 0.125], ["Nb", "4b", 0, 0.25, 0.625], ["O", "16f", 0.1609, 0.0067, 0.7109]], "relaxed_in": "r²SCAN", "starting_structure": "a calculated one from the Materials Project"}, "values": {"host_band_gap_eV": 5.78, "stable_charges": [0, -1], "further_charges_may_be_stable": true, "transition_levels": [{"charges": "0/-1", "above_valence_band_eV": 3.56, "below_conduction_band_eV": 2.21}], "formation_energy_with_fermi_level_at_valence_band_top_eV": {"0": 0.07, "-1": 3.63}, "formation_energy_with_fermi_level_in_mid_gap_eV": 0.07, "growth_for_these_energies": {"favours_the_defect": "most", "chemical_potentials_from_elements_at_0_K_eV": {"Eu": -7.16, "La": -8.75}, "in_equilibrium_with": ["solid EuNbO₄ from the Materials Project"]}, "unpaired_electrons": {"0": 6, "-1": 7}, "capture_of_a_carrier": {"charge_before": -1, "captures": "hole", "zero_phonon_line_eV": 3.56, "relaxation_energy_eV": 0.54, "mean_phonon_energy_meV": 65, "huang_rhys_factor": 8.4, "classical_barrier_to_nonradiative_capture_eV": 4.21, "emission_peak_if_radiative_eV": 3.02, "emission_width_at_300_K_eV": 0.48}}, "ground_state": {"method": "r²SCAN", "program": "our DFT code", "energy_above_hull_meV_per_atom": 0, "magnetic_order": "none"}, "notes_on_the_results": {"notes": ["Aligned by the mean electrostatic potential, HSE06's valence-band top lies 0.69 eV below r²SCAN's, and its conduction-band bottom 0.45 eV above r²SCAN's, whose gap is 4.63 eV with the supercell's settings. Unless it is said below, a deep level stays put while those edges move, so its depth changes by that edge's shift.", "At a charge of 0, with six unpaired electrons and 97% of the atoms' spin on one Eu, it has 8 O at 2.45 Å, where La had 8 O at 2.51 Å. At a charge of −1, with seven unpaired electrons and 95% of the atoms' spin on one Eu, it has 8 O at 2.51 Å, where La had 8 O at 2.51 Å.", "At a charge of −1 the defect can capture a hole from the valence-band top, which frees 3.56 eV. The atoms then move, by 1.0 amu^½ Å in mass-weighted distance, and give 0.54 eV to phonons, so the emission peaks at 3.02 eV. Of that relaxation, 0.31 eV is the correction for the cell's size, mostly for the ions' polarisation beyond it. The motion and its forces are only those within the cell. By the forces that set off that motion, the phonons' mean energy is 65 meV, and so the Huang–Rhys factor is 8.4. That makes the band 0.44 eV wide at half its height in the cold, and 0.48 eV at 300 K. The two states' parabolas cross 4.2 eV up, which is the classical barrier to capture without light. Any error in HSE06's gap passes into these energies. Stiff modes rule the phonons' mean energy, so the Huang–Rhys factor is a lower bound. This isn't the light of a transition within Eu's own d or f shells, which wasn't calculated. The hole is taken from its band's edge, though by this method it first traps itself in this crystal, by 0.49 eV, which would lower the zero-phonon line by as much. In our tests in GaN, this method's emission peaks were 0.15 to 0.9 eV too low.", "These further numbers aren't settled. A state at a charge of +1 isn't counted, since a carrier is too loosely held for this method to be trusted on its energy. If it is counted, then by r²SCAN's own states, at +2, +1, 0 and −1, (+1/0) lies 0.02 eV above the valence-band top. A carrier in a wide orbital is counted from its band edge there, and moves with it from r²SCAN to HSE06. The energy of so spread a hole depends on the cell. At its one k-point, the perfect crystal's highest filled level lies 0.00 eV below the valence-band top.", "O₂ is taken as no richer than at 1000 K and 1 bar, and all else is at 0 K. With the Fermi level less than 2.14 eV below the conduction-band bottom its energy is below zero, so it would form until it had pushed the Fermi level back.", "Each charge's spin was set by Hund's rule. An electron that might trap itself beside it wasn't sought. Only the nearest neighbours are listed, so longer bonds may be left out. In such a compound of Nb, HSE06's gap may be too wide as well as too narrow, and the levels' depths err with it. The edges' error also passes into the formation energies of charged states, and of those with a shallow or localised carrier."]}, "run_times": {"this_property": ["Our DFT code, r²SCAN single point (12 atoms, 75 k-points): 7 s on 4 vCPUs (AMD EPYC).", "Our DFT code, HSE06 single point with band energies (12 atoms, 32 k-points, bands at 4 k-points): 38 s on 16 vCPUs (AMD EPYC).", "Our DFT code, r²SCAN single point with band energies (12 atoms, 128 k-points, bands at 4 k-points): 9 s on 4 vCPUs (AMD EPYC).", "Our DFT code, r²SCAN DFPT Γ-point phonons, permittivity and Born charges with their ground state (12 atoms, 75 k-points, further k-points of its own for the field's response): 29 s on 16 vCPUs (AMD EPYC).", "pydefect, finite-size charge corrections, 18 runs: 2 to 3 s each on 4 vCPUs (AMD EPYC), summing to 48 s.", "Its runs, timed or not, include those on the perfect crystal, and any on an element, but not those behind its hull of competing phases."]}}